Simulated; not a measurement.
{"formula": "TeO3", "space_group": "R-3c", "property": "point defect", "of": {"defect": "interstitial Te"}, "method": {"name": "DD-RSH-CAM supercell at one k-point, with the atoms held where r²SCAN left them after a search in PBEsol, and corrected for its size", "program": "VASP 6.6.1, with our DFT code for the band gap and the permittivities, and pydefect 0.10.1 for the correction", "known_error": "This sort of defect wasn't checked systematically, but donors' levels deeper than 0.1 eV were 0.4 eV from measured ones on average, and anion vacancies' 0.2 eV."}, "notes": ["Charges from +6 to +2 were calculated, in a supercell of 64 atoms whose images lie 9.9 Å apart. There, at one mean-value k-point, away from Γ, VASP relaxed 19 defect structures with PBEsol, and then, with r²SCAN, the best at each charge that the defect held. A relaxation stops, often at its first step in the second functional, once it is predicted to gain under 4 meV more in the first or 8 meV in the second, and that gain is counted. One that runs out of steps may have up to 50 meV left. The size correction (after Kumagai and Oba) uses a static permittivity of 11.6 to 14.7 by axis.", "Each charge's spin was chosen in PBEsol, at a k-point that splits degenerate levels, so a higher one may be the true one. Only the nearest neighbours are listed, so longer bonds may be left out.", "The remaining notes are on the crystal's structure and ground state.", "The gap in r²SCAN is typically 20 to 30% too narrow, by our tests."], "caution": "Some of these results are doubtful; see the notes after them.", "values": {"host_band_gap_eV": 4.06, "stable_charges": null, "transition_levels": [{"charges": "+6/+5", "above_valence_band_eV": 1.25, "below_conduction_band_eV": 2.81}, {"charges": "+5/+4", "above_valence_band_eV": 1.27, "below_conduction_band_eV": 2.79}, {"charges": "+4/+2", "above_valence_band_eV": 2.71, "below_conduction_band_eV": 1.35}, {"charges": "+2/+1", "above_valence_band_eV": null, "below_conduction_band_eV": null}, {"charges": "+1/0", "above_valence_band_eV": null, "below_conduction_band_eV": null}]}, "structure": {"cell": {"a": 4.945, "c": 13.079}, "sites": [["Te", "6b", 0, 0, 0], ["O", "18e", 0.3644, 0, 0.25]], "relaxed_in": "r²SCAN", "starting_structure": "a measured one from the Crystallography Open Database"}, "ground_state": {"method": "r²SCAN", "program": "our DFT code", "energy_above_hull_meV_per_atom": 0, "magnetic_order": "none"}, "notes_on_the_results": {"notes": ["VASP then ran DD-RSH-CAM on five of the defect's structures and on the perfect cell, with the atoms held. Those are the states that were stable in r²SCAN or might become so, and the hybrid hasn't tested any other charge. The valence-band top is the perfect cell's highest level, moved by r²SCAN's step from its k-point to the true top, and the gap of 4.1 eV is DD-RSH-CAM's by our DFT code. These values leave out spin–orbit coupling, which hardly changes the ground state's gap. DD-RSH-CAM's share of exact exchange falls from 100% at short range to 22% at long range, which is the inverse of the crystal's electronic permittivity, and is half way between at 0.3 Å.", "The study in r²SCAN has these doubts. The charge +3 misses being stable by 0.20 eV. But its electron is taken to move with the conduction-band bottom from r²SCAN to HSE06, which adds 0.14 eV, while those at +2 aren't, in much the same structure. So it may be stable, and its energy and levels aren't settled. Whether a charge more negative than +3 is stable isn't known, since that turns on an energy that this method can't give. The hybrid ran only on its structures, so a level beside a charge of +1 and 0 isn't settled here either.", "As the Fermi level rises through the gap, the defect's charge seems to go from +6 to +5, then +4, then +2, then +1, then 0. (+6/+5) lies 1.25 eV above the valence-band top and 2.81 eV below the conduction-band bottom. (+5/+4) lies 1.27 eV above the valence-band top and 2.79 eV below the conduction-band bottom. (+4/+2) lies 2.71 eV above the valence-band top and 1.35 eV below the conduction-band bottom. It takes more than one electron at once (negative U), and there the charge +3 lies 0.37 eV higher. (+2/+1) isn't settled: at a charge of +1, its electron might trap itself in so polar a crystal, and no distortion that would trap it was calculated. (+1/0) isn't settled: at a charge of +1, its electron might trap itself in so polar a crystal, and no distortion that would trap it was calculated. It isn't known whether the defect can turn negative.", "Counting from the valence-band top, the study from r²SCAN's energies, in HSE06's gap of 2.9 eV, has (+6/+5) at 0.58 eV; (+5/+4) at 0.58 eV; (+4/+2) at 2.18 eV; (+2/+1) not settled; (+1/0) not settled. That puts (+6/+5) 2.35 eV, (+5/+4) 2.35 eV and (+4/+2) 0.75 eV below HSE06's conduction-band bottom. Not all of that study's levels are settled.", "At a charge of +4, it has 6 O at 2.09 to 2.29 Å. At a charge of +5, with one unpaired electron and 81% of the atoms' spin on one Te and three O, it has 6 O at 2.02 to 2.11 Å. At a charge of +2, it has 6 O at 2.03 to 2.15 Å. At a charge of +6, it has 6 O at 1.91 to 1.97 Å.", "At a charge of +5, DD-RSH-CAM leaves a force of 1.3 eV/Å, net of any in the perfect cell, on an atom, so that state might gain up to some tenths of an eV by relaxing.", "At a charge of +6 the correction for the cell's size is 7.7 eV. It takes the charge as a point, and hasn't been tested here at so high a charge, so what rests on that state is less sure than usual.", "The charge +5 is stable by only 0.01 eV, which is within this method's error, so it may not be stable at all. In the study in r²SCAN, the last hole at a charge of +6 and +5 is bound hardly more deeply, if at all, than one that traps itself in the perfect crystal, which gains 0.48 eV with its self-interaction avoided. So it may belong or pass to the host, and those charges may not be stable. In our tests on nine oxides of Zn, Cd or main-group metals, DD-RSH-CAM's gap was always wider than the measured one, by 0.7 eV on average. So this gap may be too wide, and levels may lie nearer one edge or both than is given."]}, "run_times": {"this_property": ["Our DFT code, r²SCAN DFPT permittivity and Born charges with their ground state (8 atoms, 196 k-points, 196-point k-mesh for the density and further k-points of its own for the field's response): 12 s on 16 vCPUs (AMD EPYC).", "Our DFT code, RPA@r²SCAN dielectric matrix at one q-point with its ground state (8 atoms, 9 k-points, 829 empty bands, 150 eV screening cutoff): 11 s on 4 vCPUs (AMD EPYC).", "Our DFT code, DD-RSH-CAM single point (8 atoms, 100 k-points): 12 s on 16 vCPUs (AMD EPYC).", "Our DFT code, DD-RSH-CAM's screened stand-in single point with band energies (8 atoms, 100 k-points, bands at 2 k-points): 20 s on 16 vCPUs (AMD EPYC).", "Our DFT code, r²SCAN single point (8 atoms, 100 k-points): 5 s on 4 vCPUs (AMD EPYC).", "Our DFT code, HSE06 single point with band energies (8 atoms, 100 k-points, bands at 2 k-points): 22 s on 16 vCPUs (AMD EPYC).", "Our DFT code, r²SCAN single point with band energies (8 atoms, 6×6×6 k-mesh, bands at 4 k-points): 5 s on 4 vCPUs (AMD EPYC).", "Our DFT code, r²SCAN DFPT Γ-point phonons, permittivity and Born charges with their ground state (8 atoms, 196 k-points, 196-point k-mesh for the density and further k-points of its own for the field's response): 22 s on 16 vCPUs (AMD EPYC).", "pydefect, finite-size charge corrections, 29 runs: 2 to 3 s each on 4 vCPUs (AMD EPYC), summing to 71 s.", "Its runs, timed or not, include those on the perfect crystal, and the semilocal search for the defect's structures."]}}